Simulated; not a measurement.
{"formula": "CsLuCdTe3", "space_group": "Cmcm", "property": "Seebeck coefficient against doping and temperature", "of": {"carriers": "holes"}, "method": {"name": "Boltzmann equation at a constant relaxation time, on HSE06's bands with spin–orbit coupling, as our own script fitted them to its levels and r²SCAN's", "program": "The DFT code and BoltzTraP2 26.3.1", "known_error": "In our only tests with gaps over 1 eV in r²SCAN, on three oxides and TiCoSb, whose gaps reach 2.2 eV, it fell short of all 14 measured coefficients, typically by a third. Our checks add no k-points between the lines that a note describes, so a value can occasionally be off by several times what they show, above all where many bands cross near an edge, as in a supercell."}, "notes": ["Each mass is that of one parabolic band with as many holes and the same conductivity or Seebeck coefficient.", "While one sign of carrier conducts, the coefficient depends on how the relaxation time changes with energy, and not on its length. The second set of values has scattering in proportion to the density of states, which in doped crystals missed measurements by more, nearly always falling short, and sometimes had the wrong sign.", "The highest power factor is sought among the dopings of 10¹⁷ to 10²¹ per cm³ that give the coefficient the carriers' own sign, and leave the Fermi level within 0.5 eV of the gap.", "Doping only moves the Fermi level in the static crystal's bands, which is crude at 10²¹ per cm³. Phonon drag and polarons are left out, and whether the crystal can be so doped or so heated isn't calculated.", "The remaining notes are on the crystal's structure and ground state.", "The gap in r²SCAN+rVV10 is typically 20 to 30% too narrow, by our tests.", "With spin–orbit coupling a gap in r²SCAN+rVV10 is usually too narrow, so it needn't be nearer the real one than the gap without."], "caution": "Some of these results are doubtful; see the notes after them.", "values": {"net_doping_per_cm3": [1e+18, 1e+19, 1e+20, 1e+21], "seebeck_coefficient_microvolt_per_K": {"300 K": [406, 218, 81, 21], "600 K": [512, 317, 145, 40], "900 K": [574, 378, 194, 61]}, "seebeck_coefficient_with_scattering_by_density_of_states_microvolt_per_K": {"300 K": [340, 154, 36, -1], "600 K": [439, 245, 84, 2], "900 K": [500, 304, 125, 9]}, "seebeck_coefficient_by_axis_microvolt_per_K": {"a": {"300 K": [407, 219, 81, 21], "600 K": [511, 316, 143, 44], "900 K": [573, 376, 192, 68]}, "b": {"300 K": [388, 199, 59, 34], "600 K": [502, 309, 160, 62], "900 K": [598, 403, 233, 80]}, "c": {"300 K": [408, 220, 84, 17], "600 K": [514, 320, 146, 30], "900 K": [574, 377, 192, 45]}}, "conductivity_over_relaxation_time_1e18_per_ohm_m_s": {"300 K": [0.072, 0.69, 5.5, 30], "600 K": [0.058, 0.57, 4.9, 29], "900 K": [0.048, 0.48, 4.3, 27]}, "conductivity_over_relaxation_time_by_axis_1e18_per_ohm_m_s": {"a": {"300 K": [0.12, 1.2, 9.1, 46], "600 K": [0.097, 0.95, 8.1, 45], "900 K": [0.08, 0.79, 7.1, 44]}, "b": {"300 K": [0.011, 0.1, 0.6, 7.7], "600 K": [0.0076, 0.073, 0.58, 7.2], "900 K": [0.0065, 0.064, 0.6, 6.6]}, "c": {"300 K": [0.085, 0.82, 6.6, 36], "600 K": [0.069, 0.68, 5.9, 33], "900 K": [0.058, 0.57, 5.2, 30]}}, "undoped_seebeck_coefficient_microvolt_per_K": {"900 K": -114}, "undoped_seebeck_coefficient_with_scattering_by_density_of_states_microvolt_per_K": {"900 K": 97}, "undoped_seebeck_coefficient_by_axis_microvolt_per_K": {"a": {"900 K": -365}, "b": {"900 K": 520}, "c": {"900 K": 477}}, "undoped_conductivity_over_relaxation_time_1e18_per_ohm_m_s": {"900 K": 3.9e-05}, "undoped_conductivity_over_relaxation_time_by_axis_1e18_per_ohm_m_s": {"a": {"900 K": 8.3e-05}, "b": {"900 K": 3.5e-06}, "c": {"900 K": 3.1e-05}}, "undoped_carriers_of_each_sign_per_cm3": {"900 K": 380000000000000.0}, "fermi_level_below_the_valence_band_top_eV": {"300 K": [-0.06, 0.01, 0.12, 0.43], "600 K": [-0.18, -0.06, 0.1, 0.42], "900 K": [-0.33, -0.15, 0.06, 0.4]}, "conductivity_mass_in_electron_masses": {"300 K": [0.39, 0.41, 0.52, 0.94], "600 K": [0.49, 0.5, 0.58, 0.99], "900 K": [0.58, 0.59, 0.65, 1.0]}, "seebeck_mass_in_electron_masses": {"300 K": [0.51, 0.52, 0.61, 0.69], "600 K": [0.58, 0.58, 0.63, 0.68], "900 K": [0.62, 0.63, 0.65, 0.69]}, "highest_power_factor_over_relaxation_time_1e10_W_per_m_K2_s": {"300 K": 4.0, "600 K": 10, "900 K": 17}, "doping_at_that_power_factor_per_cm3": {"300 K": 4e+19, "600 K": 1e+20, "900 K": 2e+20}, "seebeck_coefficient_at_that_power_factor_microvolt_per_K": {"300 K": 129, "600 K": 148, "900 K": 151}, "gap_of_these_bands_eV": 1.91}, "structure": {"cell": {"a": 4.438, "b": 16.738, "c": 11.662}, "sites": [["Cs", "4c", 0, 0.2507, 0.25], ["Lu", "4a", 0, 0, 0], ["Cd", "4c", 0, 0.5422, 0.25], ["Te", "4c", 0, 0.9365, 0.25], ["Te", "8f", 0, 0.3771, 0.5419]], "relaxed_in": "r²SCAN+rVV10", "starting_structure": "a measured one from the Crystallography Open Database"}, "ground_state": {"method": "r²SCAN+rVV10", "program": "dft", "energy_above_hull_meV_per_atom": 0, "magnetic_order": "none"}, "notes_on_the_results": {"notes": ["The bands are r²SCAN's, corrected by a fit to HSE06's own levels at 36 k-points. Near the edges the fit misses a point that is left out of it by about 2 meV, on average.", "The bands have a gap of 1.91 eV, against a gap of 1.60 eV in r²SCAN with spin–orbit coupling.", "Within 0.3 eV of their top, the valence bands have maxima at Γ (one valley) and at Γ (one valley, 0.24 eV lower).", "The sums count the calculated bands' states within 1.2 eV of the band edges, with BoltzTraP2's limit on the Fermi function's argument (fd._FD_XMAX) set to 60. For the second set, our script finds the mean squared velocity at each energy in bins of 0.005 meV, on up to eight randomly shifted k-meshes.", "BoltzTraP2 interpolated the bands from 237 k-points that symmetry leaves distinct, and misses further points near the edges by about 1 meV. The crystal's lattice planes lie up to 11.7 Å apart, so each k-point near a band edge was put on a line of 12 across the zone, at right angles to those planes. As a check, the sums were repeated with lines of half as many, and with a Fourier series that is smoother from one line to the next, each time with other random shifts. That changes the given tables of Seebeck coefficients and conductivities by 4% or less, with a coefficient's size taken as at least 86 μV/K and at most 500.", "The undoped values hang on the gap, and the coefficient above all on the assumption that electrons and holes have the same relaxation time. At 900 K the two sets disagree even in its sign, so the bands alone don't settle it. At 900 K they hold only for a perfect crystal, since a real one's defects can outnumber so few carriers. At 300 and 600 K so few carriers cross the gap that they aren't given.", "The values without an axis are for grains of all orientations side by side. It can conduct under 5% as well along b as it does at best, so the coefficient there is of little use."]}, "run_times": {"this_property": ["r²SCAN single point, 2 runs (12 atoms): 19 s (120 k-points) and 22 s (24 k-points) on 4 vCPUs.", "r²SCAN single point with band energies, 2 runs (12 atoms, 24 k-points): 30 s (bands at 8 k-points) and 33 s (bands at 48 k-points) on 4 vCPUs (Intel Xeon Platinum 8488C).", "r²SCAN+SOC single point with band energies, 5 runs (12 atoms, 24 k-points): from 13 s (bands at 6 k-points) to 91 s (bands at 50 k-points) on 16 vCPUs (Intel Xeon), summing to 3.9 min.", "Gaussian-process model of a hybrid's correction to the bands, 3 runs: 1 to 2 s each on 4 vCPUs (AMD EPYC), summing to 5 s.", "HSE06+SOC single point with band energies, 4 runs (12 atoms, 10 k-points, light settings): from 2.3 min (bands at 6 k-points) to 3.0 min (bands at 9 k-points) on 32 vCPUs (Intel Xeon), summing to 10 min.", "r²SCAN+SOC single point with band energies, 2 runs (12 atoms, 24 k-points, bands at 55 k-points): 2.0 to 2.1 min each on 16 vCPUs (Intel Xeon).", "BoltzTraP2, band interpolation and Boltzmann transport, 3 runs (12 atoms, 9 bands): from 15 s to 21 s (both of those: 237 irreducible k-points) on 4 vCPUs (AMD EPYC), summing to 51 s.", "BoltzTraP2, band interpolation and search for valleys (12 atoms, 9 bands, 133 irreducible k-points): 4 s on 4 vCPUs (AMD EPYC).", "Together these used 7.9 vCPU-hours."]}}